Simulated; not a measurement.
{"formula": "ZnMnO3", "space_group": "Pnma", "property": "magnetic ground state among collinear orders", "method": {"name": "r²SCAN+U (U = 1.7 eV on Mn)", "program": "dft", "known_error": "On oxides and halides with a U in our tests, it told rightly whether a magnet has a net moment or is an antiferromagnet in 158 of 184, missed measured ordered moments by 0.3 μB on average, and gave an order to 10 of 11 that really have none. Its competing phases and elements may have used any of our builds. Put on one zero, their energies agreed within 0.13 meV per atom in nine of ten, but about one magnetic run in fifty ended in another state."}, "notes": ["The moments are spins alone, and a site's is that within a sphere whose radius is about 0.4 of its atom's shortest bond.", "A label such as O2 counts that element's sites, in the structure's order.", "In our tests on oxides, the gap in r²SCAN with a U missed measured ones by 0.5 eV on average, and was about as often too wide as too narrow."], "caution": "Some of these results are doubtful; see the notes after them.", "values": {"magnetic_order": "ferromagnetic", "kind_of_order_is_decided_in_this_method": false, "net_moment_μB_per_formula_unit": 3.0, "magnetisation_T": 0.63, "site_moments_μB": {"Mn": 2.64, "O2": -0.08}, "list_of_orders": [{"order": "parallel spins", "energy_meV_per_magnetic_atom": 0}, {"order": "spins opposed in none of the Mn–Mn pairs at 2.91 Å and half at 5.08 Å", "energy_meV_per_magnetic_atom": 0.2}, {"order": "spins opposed in none of the Mn–Mn pairs at 2.91 Å and 1/4 at 5.08 Å", "energy_meV_per_magnetic_atom": 1.5}, {"order": "spins opposed in half of the Mn–Mn pairs at 2.91 Å and half at 5.08 Å", "energy_meV_per_magnetic_atom": 4.7}, {"order": "spins opposed in all of the Mn–Mn pairs at 2.91 Å and 3/4 at 5.08 Å", "energy_meV_per_magnetic_atom": 8.1}]}, "structure": {"cell": {"a": 9.446, "b": 2.934, "c": 8.053}, "sites": [["Zn", "4c", 0.1095, 0.25, 0.0943], ["Mn", "4c", 0.0694, 0.25, 0.6334], ["O", "4c", 0.025, 0.25, 0.8601], ["O", "4c", 0.0631, 0.25, 0.3947], ["O", "4c", 0.3037, 0.25, 0.1434]], "relaxed_in": "r²SCAN+U (U = 1.7 eV on Mn)", "starting_structure": "a calculated one from the Alexandria database"}, "ground_state": {"method": "r²SCAN+U", "program": "dft", "energy_above_hull_meV_per_atom": 88}, "notes_on_the_results": {"notes": ["By their coarse meshes of k-points, the list's energies can be several meV off.", "Another structure of this formula, one from the Materials Project in space group R-3, lies 81 meV per atom below the crystal.", "The magnetic order is undecided, since the lowest states are too close to rank with confidence. One of them has opposed spins and no net moment, and the values are for another.", "This is the lowest state found from 13 collinear starts. The list's distances and energies, per Mn, are from rougher runs with fewer k-points, on the structure relaxed from parallel spins. With the full k-points, and relaxed only where that promised a gain, the best other state lies 0.2 meV per Mn higher. The gap depends on the order: in r²SCAN+U and on the same k-points, another state, with opposed spins and no net moment, has a gap that is 0.07 eV wider. In the rougher runs, an opposed order at +1.5 meV per Mn has a gap in r²SCAN+U that is 0.15 eV wider than parallel spins'. The list leaves out further states, from +7.9 up."]}}